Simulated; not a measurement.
{"formula": "BaDyCuTe3", "space_group": "Cmcm", "property": "large polarons", "method": {"name": "r²SCAN+rVV10, by Fröhlich's model and Feynman's solution of it, from the band masses, the Born charges and the vibrations at Γ, with the response to a field in r²SCAN", "program": "our DFT code", "known_error": "In our tests on six simple semiconductors and halides, the electrons' coupling lay within 20% of the value that follows from measurements in five (listed by Devreese, arXiv:cond-mat/0004497) and was half of it in CuCl (whose measured phonon we took from memory), and holes, edges of d or f bands and compounds of Pb, Bi or Po weren't tested; none of those tests used our PAW files with 4f in the core."}, "notes": ["Spin–orbit coupling is left out. Where an edge is made of the levels of Te, other than s levels, it can change that carrier's mass severalfold, and the other values change with the mass.", "With 4f held in the core, the band edges are those of the other electrons, and the real crystal may have a 4f level between them.", "Masses are in electron masses, at the polar phonons' energy from each band edge, and α is the Fröhlich coupling. The model leaves out short-range forces, which can trap a carrier whatever its α.", "Here k is in the reciprocal vectors of the cell that is given.", "The remaining notes are on the crystal's structure and ground state.", "Dy is calculated as trivalent, with its 4f electrons held in the core, so their moment and levels are left out. Its PAW file is pslibrary's, regenerated with an added f projector that was set by agreement with VASP.", "r²SCAN+rVV10 puts Cu's and Ag's filled d levels too high, so such a compound's gap is typically 0.6 to 1.1 eV too narrow, and can close.", "With spin–orbit coupling a gap in r²SCAN+rVV10 is usually too narrow, so it needn't be nearer the real one than the gap without.", "The ground state's values with spin–orbit coupling are our DFT code's without it, plus the changes that VASP finds in r²SCAN, since our DFT code can't add it with our PAW files that hold 4f electrons in the core."], "caution": "Some of these results are doubtful; see the notes after them.", "structure": {"cell": {"a": 4.401, "b": 14.794, "c": 11.325}, "sites": [["Ba", "4c", 0, 0.2507, 0.25], ["Dy", "4a", 0, 0, 0], ["Cu", "4c", 0, 0.5331, 0.25], ["Te", "4c", 0, 0.9305, 0.25], ["Te", "8f", 0, 0.3628, 0.5609]], "relaxed_in": "r²SCAN+rVV10", "starting_structure": "a calculated one from the Materials Project"}, "values": {"electron_frohlich_coupling": 1.25, "electron_polaron_binding_meV": 21, "electron_polaron_mass_m_e": 0.62, "hole_frohlich_coupling": 1.1, "hole_polaron_binding_meV": 19, "hole_polaron_mass_m_e": 0.45, "mean_longitudinal_polar_phonon_meV": 17}, "ground_state": {"method": "r²SCAN+rVV10", "program": "our DFT code", "energy_above_hull_meV_per_atom": 0, "magnetic_order_without_4f_moments": "none"}, "notes_on_the_results": {"notes": ["ε∞ is 8.18 and ε₀ is 15.8, and 1/ε∞ − 1/ε₀, as a mean over directions, is 0.0588. The longitudinal polar modes that screen most lie between 11 and 21 meV.", "Electrons, at the zone-boundary point k = (0, 1, 0): the conductivity mass is 0.48, and α uses ⟨√m⟩² = 0.53. Summed over the polar modes, α is 1.25, and with a mean phonon of 17 meV the length √(ħ/2mω) is 20.8 Å. The polaron is bound by 21.1 meV, and its mass is 0.62. By direction and band, the masses run from about 0.27 to 0.83 or more, so one mass stands for them only roughly.", "Holes, at Γ: the conductivity mass is 0.35, and α uses ⟨√m⟩² = 0.41. Summed over the polar modes, α is 1.10, and with a mean phonon of 17 meV the length √(ħ/2mω) is 23.6 Å. The polaron is bound by 18.6 meV, and its mass is 0.45. With the band's anisotropy, the coupling is taken to add to the polaron's mass as α = 1.32 would in a round band. By direction and band, the masses run from about 0.17 to 0.74 or more, so one mass stands for them only roughly.", "With so narrow a calculated gap, ε∞ and a light band's mass can be far off, and the polarons' values with them.", "The remaining notes are on the crystal's structure and ground state.", "The ground state's band edges weren't searched for again with spin–orbit coupling, so its gap with that may be too wide."]}, "run_times": {"this_property": ["Our DFT code, r²SCAN+rVV10 finite-difference Γ-point phonons with their ground state (12 atoms, 80 k-points): 7.4 min on 16 vCPUs (AMD EPYC).", "Our DFT code, r²SCAN DFPT permittivity and Born charges with their ground state (12 atoms, 80 k-points, 320-point k-mesh for the field's response in a reduced basis): 5.9 min on 16 vCPUs (AMD EPYC).", "Our DFT code, r²SCAN+rVV10 single point with band energies, 2 runs (12 atoms, 80 k-points, bands at 56 k-points): 13 to 14 s each on 16 vCPUs (AMD EPYC).", "Together these used 3.7 vCPU-hours."]}}